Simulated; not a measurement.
{"formula": "Y3PdSe2", "space_group": "Fddd", "property": "Bader charges", "method": {"name": "r²SCAN, with Bader's analysis of the density", "program": "our DFT code", "known_error": "In our tests on over 100 crystals, our DFT code's and VASP's mean charges of an element differed by 0.01 e in the median, and by about 0.3 e at most, in perchlorates, where our DFT code's match a calculation with all the electrons."}, "notes": ["A Bader charge is not an oxidation state: in a salt it's usually smaller, and in an alloy it also counts how the atoms share the space.", "Our own script averages the atoms' charges, and gives any maximum of the density on a bond between two like atoms of a non-metal or metalloid to those atoms.", "Electrons between the atoms, as in an electride, count as an atom's unless the density has a maximum there."], "values": {"mean_charges_e": {"Y": 1.75, "Pd": -2.14, "Se": -1.55}, "mean_basin_volumes_Å3": {"Y": 16.1, "Pd": 33.8, "Se": 32.2}}, "structure": {"origin_choice": 2, "cell": {"a": 8.36, "b": 11.563, "c": 24.234}, "sites": [["Y", "16e", 0.3672, 0.125, 0.125], ["Y", "32h", 0.1192, 0.3674, 0.2106], ["Pd", "16g", 0.125, 0.125, 0.0422], ["Se", "16g", 0.125, 0.125, 0.3773], ["Se", "16g", 0.125, 0.125, 0.5438]], "relaxed_in": "r²SCAN", "starting_structure": "a calculated one from the Alexandria database"}, "ground_state": {"method": "r²SCAN", "program": "our DFT code", "energy_above_hull_meV_per_atom": 46, "magnetic_order": "none"}, "run_times": {"this_property": ["Our DFT code, r²SCAN single point with Bader charges (24 atoms, 144 k-points): 55 s on 16 vCPUs (Intel Xeon)."]}}